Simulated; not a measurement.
{"formula": "Sc12Pd6Bi", "space_group": "Im-3", "property": "optical response and colour of a metal", "method": {"name": "r²SCAN", "program": "dft", "known_error": "In our tests on 21 metals, its reflectance near 633 nm missed the measured one by 4 percentage points in the median, but by 19 to 28 in copper, TiN and AuAl₂, and in an earlier test by 38 in VN."}, "notes": ["The spectrum is that of independent particles, without local fields or spin–orbit coupling. The free electrons' damping isn't calculated, but taken as 0.1 eV. The transitions between bands are smeared by 0.1 eV, and their lifetimes, which would smooth peaks and dips, are left out.", "A reflectance is a flat surface's at normal incidence, and the colour is that of its mirror reflection in daylight. They and ε are means over polarisations. The film is free-standing and has that mean ε, and the sunlight is AM1.5G. The sphere is far smaller than the wavelength, and a value for a range is a mean over photon energy. The dip is the lowest clear local minimum from 390 to 750 nm, and its place is only rough.", "The lowest plasmon is taken as the first energy at which ε₁ rises through zero with an ε₂ under 2, or under 5 if that zero is sharp. The strongest peak of energy loss can lie far higher. Over 8 eV ε₁ often grazes zero, so the plasmon can be many eV wide, and another zero could have counted. Its energy hasn't been tested against measurement."], "structure": {"cell": {"a": 9.326}, "sites": [["Sc", "24g", 0, 0.1857, 0.295], ["Pd", "12e", 0.1425, 0, 0.5], ["Bi", "2a", 0, 0, 0]], "relaxed_in": "r²SCAN", "starting_structure": "a guess, made by putting other elements into a known structure and scaling its cell"}, "values": {"unscreened_plasma_energy_of_free_electrons_eV": 1.69, "lowest_plasmon_eV": 12.55, "interband_onset_eV": null, "reflectance_percent": {"450 nm": 44, "550 nm": 54, "633 nm": 52, "650 nm": 52}, "permittivity_at_633_nm": {"ε1": 0.42, "ε2": 18}, "dip_in_reflectance": {"wavelength_nm": 420, "reflectance_percent": 37}, "interband_ε2": {"0.5 eV": 40, "0.75 eV": 54, "1 eV": 43, "1.25 eV": 33, "1.5 eV": 22, "2 eV": 18, "3 eV": 9.0, "5 eV": 9.0}, "colour_CIELAB": {"L*": 78, "a*": -4, "b*": 9, "C*": 10}, "sunlight_absorbed_by_an_opaque_piece_percent": 45, "daylight_through_a_10_nm_film_percent": 27, "absorption_of_a_small_sphere_in_water_um2_per_um3": {"400 to 700 nm": 20, "700 to 1350 nm": 5.3}, "mean_interband_ε2_from_800_to_2500_nm": 40}, "ground_state": {"method": "r²SCAN", "program": "dft", "energy_above_hull_meV_per_atom": 76, "magnetic_order": "none"}, "notes_on_the_results": {"notes": ["The mean ε₁ first rises through zero at 0.19 eV, but with an ε₂ of 76 that is too damped to count as a plasmon. The lowest zero that is sharp, or has little loss, is the plasmon at 12.55 eV.", "Up to 8 eV, the mean ε₂ of the transitions between bands has local peaks of 58 at 0.7 eV and 12 at 3.6 eV. It is already over 1 at 0.3 eV, the lowest energy that is looked at, so no onset is given. A clear window, in which it stays under 1 just above the plasmon, is looked for only where the plasmon lies under 5 eV.", "Between 0.5 and 5 eV, a small sphere of it in water absorbs with its most prominent peak at 3.26 eV, where its cross-section for each volume is 32 μm² per μm³ and ε is 0.81 + 8.6i. By 5 eV that cross-section has risen further, to 55. The sphere's plasmon needs ε₁ near −3.5 and a small ε₂."]}, "run_times": {"this_property": ["r²SCAN single point with independent-particle optics (19 atoms, 6×6×6 k-mesh, 333 bands, k·p interpolation between the k-points): 6.6 min on 4 vCPUs (Intel Xeon)."]}}